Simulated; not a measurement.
{"formula": "Ga2NpF6", "space_group": "P-3m1", "property": "altermagnetism and spin splitting", "method": {"name": "r²SCAN+rVV10", "program": "dft", "known_error": "Its classing of a given order agreed with a second analysis for all 137 antiferromagnets in our tests, so it is as sure as the calculated order and structure."}, "notes": ["The values leave out spin–orbit coupling.", "The remaining notes are on the crystal's structure and ground state.", "A partly filled 5f shell has several states in r²SCAN, and a calculation can end in one that is up to 0.1 eV per atom above the lowest, with another gap and another ranking of the magnetic orders.", "The moments on neptunium are the spins alone, without the orbital moment, which opposes the spin and is usually as large or larger. The real moments on neptunium, and their order, may be quite different, or they may vanish.", "r²SCAN puts the filled 5f levels of neptunium too high and the empty ones too low, so the real gap may be much wider than r²SCAN's, as it was by 1.5 to 2 eV in our tests of three dioxides. Spin–orbit coupling, which is left out, splits the 5f bands of neptunium, and may change the band gap markedly.", "r²SCAN+rVV10 can choose the wrong magnetic order, or give one to a crystal that really has none."], "structure": {"cell": {"a": 5.827, "c": 6.071}, "sites": [["Ga", "2d", "1/3", "2/3", 0.4324], ["Np", "1a", 0, 0, 0], ["F", "6i", 0.1744, 0.8256, 0.2101]], "relaxed_in": "r²SCAN+rVV10", "starting_structure": "a calculated one from the Alexandria database"}, "values": {"is_altermagnet": false, "largest_spin_moment_within_a_sphere_μB": 2.6}, "ground_state": {"method": "r²SCAN+rVV10", "program": "dft", "energy_above_hull_meV_per_atom": 288, "magnetic_order": "antiferromagnetic"}, "notes_on_the_results": {"notes": ["In the calculated order, spins are parallel out to 5.83 Å, and opposed in all of the Np–Np pairs at 6.07 Å and in all at 8.41 Å. The real crystal's pattern can be another.", "It isn't an altermagnet, since a translation takes one spin's atoms to the other's, which makes the two spins' bands the same at every k-point. None of the orders that were searched is one."]}}